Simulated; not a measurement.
{"material": "Zn₀.₁₈₇₅Mg₀.₈₁₂₅S/GaAs₀.₆₂₅P₀.₃₇₅ on GaAs₀.₆₂₅P₀.₃₇₅(110)", "family": "junctions between semiconductors of different families", "design": {"substrate": "GaAs0.625P0.375", "face": "110", "first": "Zn0.1875Mg0.8125S", "second": "GaAs0.625P0.375"}, "junction": "Zn₀.₁₈₇₅Mg₀.₈₁₂₅S/GaAs₀.₆₂₅P₀.₃₇₅ on GaAs₀.₆₂₅P₀.₃₇₅(110)", "substrate": "GaAs0.625P0.375", "face": "110", "method": "VASP. Each layer is strained to the substrate's lattice and relaxed in r²SCAN+rVV10. Its band edges are HSE06's, plus the shift that spin–orbit coupling gives the valence edge in r²SCAN. A superlattice of the two, relaxed in r²SCAN, lines them up. An alloy's conduction edge is the centre of its lowest unfolded valley. Its valence edge comes from the centre of its cell's three top levels, split again by the standard three-band formula, with its parents' calculated splitting under this strain and the cell's own strength of spin–orbit coupling.", "check_against_measurements": {"summary": "Against 14 measured junctions between families, the barrier for holes missed by 0.38 eV on average and by up to 0.75. Ten have germanium or its tin alloy as one side, six of them from one laboratory, and all ten steps came out too large in size. Only two join a III–V to a II–VI, and both came out about 0.2 eV too small. The other two, with silicon and copper chloride, came out 0.6 eV too small, and silicon-rich layers were left out of these rules after that was seen. Ten were measured on (001), where the offset depends on the interface's make-up, and all were calculated on (110). Barriers for electrons missed by 0.34 on average, their changes were no better than predicting none, and the gaps weren't scored.", "properties": {"barrier for holes": {"bar": "missed, with values 0.38 eV off on average against a bar of 0.34, though its error in a change is 0.17 where predicting no change has 0.49", "least_change_taken_as_resolved": "0.65 eV"}}, "failed": {"barrier for electrons": "an error in a change of 0.34 eV, against a bar of 0.17 and 0.33 for predicting no change"}}, "limits": "The atoms are at rest and the interfaces abrupt. Each layer is taken as coherent and uniform, whether or not it could be grown so. This method's gaps are mostly too small, by up to about 0.3 eV in cubic III–V compounds, 0.5 in cubic II–VI ones and 0.9 in ZnO, so it can close a narrow gap that is really open. Real interfaces between families mix and dope each other, which is left out. Against the centre of the top levels in cells of 256 atoms, in r²SCAN without spin–orbit coupling, an alloy's valence edge was mostly within 0.04 eV, but up to 0.12 too low in alloys of very unlike anions, whose highest, partly localised level lay up to 0.18 above it. The small cell also mixes the valleys, so the conduction edge can lie 0.3 eV above the cell's lowest level, and is then uncertain by about 0.1.", "definition": "A barrier is the step in energy that a carrier meets in passing from the first layer into the second, as the mean of the superlattice's two interfaces. For electrons it is the second layer's conduction edge less the first's, and for holes the first layer's valence edge less the second's.", "barriers_eV": {"HSE06": {"electrons": -0.117, "holes": -2.227}, "HSE06 with spin–orbit coupling": {"electrons": -0.117, "holes": -2.295}}, "alignment_as_calculated": "of type I, with both carriers in the second layer, though its smaller barrier is near enough to zero for the method's error to change the type", "first_layer": {"material": "Zn0.1875Mg0.8125S", "cell": "one special quasirandom structure of 32 atoms", "unstrained_a_by_Vegards_law_A": 5.595, "mean_strain_in_plane_percent": -0.45, "strain_along_growth_axis_percent": 0.46, "mean_tensile_stress_in_plane_GPa": -0.5, "mean_bond_lengths_A": {"Mg–S": 2.435, "Zn–S": 2.352}, "band_gap_eV": {"HSE06": 4.246, "HSE06 with spin–orbit coupling": 4.23}, "HSE06_valleys_above_conduction_edge_eV": {"Γ": [0.0], "X": [0.45, 0.45, 0.4], "Δ": [0.64, 0.64, 0.61], "L": [1.63, 1.63, 1.59, 1.59]}, "splitting_of_top_two_valence_bands_from_its_parents_under_this_strain_eV": 0.028, "small_cells_own_highest_level_above_the_valence_edge_eV": 0.004, "structure_before_relaxing": {"cell_A": [[7.877, 0.0, 0.0], [0.0, 11.14, 0.0], [0.0, 0.0, 7.934]], "symbols": ["Zn", "S", "Mg", "S", "Mg", "S", "Mg", "S", "Zn", "S", "Mg", "S", "Mg", "S", "Mg", "S", "Mg", "S", "Mg", "S", "Mg", "S", "Mg", "S", "Zn", "S", "Mg", "S", "Mg", "S", "Mg", "S"], "positions_A": [[0.0, 0.0, 0.992], [0.0, 1.392, 2.975], [1.969, 2.785, 2.975], [1.969, 4.178, 0.992], [0.0, 0.0, 4.959], [0.0, 1.392, 6.942], [1.969, 2.785, 6.942], [1.969, 4.178, 4.959], [0.0, 5.57, 0.992], [0.0, 6.962, 2.975], [1.969, 8.355, 2.975], [1.969, 9.748, 0.992], [0.0, 5.57, 4.959], [0.0, 6.962, 6.942], [1.969, 8.355, 6.942], [1.969, 9.748, 4.959], [3.939, 0.0, 0.992], [3.939, 1.392, 2.975], [5.908, 2.785, 2.975], [5.908, 4.178, 0.992], [3.939, 0.0, 4.959], [3.939, 1.392, 6.942], [5.908, 2.785, 6.942], [5.908, 4.178, 4.959], [3.939, 5.57, 0.992], [3.939, 6.962, 2.975], [5.908, 8.355, 2.975], [5.908, 9.748, 0.992], [3.939, 5.57, 4.959], [3.939, 6.962, 6.942], [5.908, 8.355, 6.942], [5.908, 9.748, 4.959]]}, "structure_after_relaxing": {"cell_A": [[7.877, 0.0, 0.0], [0.0, 11.14, 0.0], [0.0, 0.0, 7.949]], "symbols": ["Zn", "S", "Mg", "S", "Mg", "S", "Mg", "S", "Zn", "S", "Mg", "S", "Mg", "S", "Mg", "S", "Mg", "S", "Mg", "S", "Mg", "S", "Mg", "S", "Zn", "S", "Mg", "S", "Mg", "S", "Mg", "S"], "positions_A": [[-0.0, 0.012, 0.994], [0.0, 1.359, 2.922], [1.959, 2.812, 2.95], [1.969, 4.28, 0.994], [-0.0, -0.007, 4.968], [-0.0, 1.359, 7.015], [1.959, 2.812, 6.986], [1.963, 4.16, 4.968], [-0.0, 5.582, 0.994], [-0.0, 6.905, 2.928], [1.961, 8.336, 2.949], [1.914, 9.792, 0.994], [-0.0, 5.566, 4.968], [0.0, 6.905, 7.009], [1.961, 8.336, 6.988], [1.971, 9.704, 4.968], [3.939, 0.009, 0.994], [3.939, 1.408, 2.977], [5.918, 2.812, 2.95], [5.908, 4.28, 0.993], [3.939, -0.001, 4.968], [3.939, 1.408, 6.96], [5.918, 2.812, 6.986], [5.914, 4.16, 4.968], [3.939, 5.584, 0.994], [3.939, 6.92, 2.923], [5.917, 8.336, 2.949], [5.963, 9.792, 0.994], [3.939, 5.565, 4.968], [3.939, 6.92, 7.014], [5.917, 8.336, 6.988], [5.906, 9.704, 4.968]]}}, "second_layer": {"material": "GaAs0.625P0.375", "cell": "one special quasirandom structure of 32 atoms", "unstrained_a_by_Vegards_law_A": 5.57, "mean_strain_in_plane_percent": 0.0, "strain_along_growth_axis_percent": -0.07, "mean_tensile_stress_in_plane_GPa": 0.0, "mean_bond_lengths_A": {"Ga–As": 2.436, "Ga–P": 2.371}, "band_gap_eV": {"HSE06": 1.902, "HSE06 with spin–orbit coupling": 1.818}, "HSE06_valleys_above_conduction_edge_eV": {"Γ": [0.0], "L": [0.1, 0.1, 0.1, 0.1], "Δ": [0.17, 0.17, 0.15], "X": [0.19, 0.19, 0.19]}, "splitting_of_top_two_valence_bands_from_its_parents_under_this_strain_eV": 0.0, "small_cells_own_highest_level_above_the_valence_edge_eV": 0.015, "structure_before_relaxing": {"cell_A": [[7.877, 0.0, 0.0], [0.0, 11.14, 0.0], [0.0, 0.0, 7.877]], "symbols": ["Ga", "As", "Ga", "As", "Ga", "As", "Ga", "As", "Ga", "As", "Ga", "As", "Ga", "As", "Ga", "P", "Ga", "As", "Ga", "As", "Ga", "As", "Ga", "P", "Ga", "P", "Ga", "P", "Ga", "P", "Ga", "P"], "positions_A": [[0.0, 0.0, 0.985], [0.0, 1.392, 2.954], [1.969, 2.785, 2.954], [1.969, 4.178, 0.985], [0.0, 0.0, 4.923], [0.0, 1.392, 6.893], [1.969, 2.785, 6.893], [1.969, 4.178, 4.923], [0.0, 5.57, 0.985], [0.0, 6.962, 2.954], [1.969, 8.355, 2.954], [1.969, 9.748, 0.985], [0.0, 5.57, 4.923], [0.0, 6.962, 6.893], [1.969, 8.355, 6.893], [1.969, 9.748, 4.923], [3.939, 0.0, 0.985], [3.939, 1.392, 2.954], [5.908, 2.785, 2.954], [5.908, 4.178, 0.985], [3.939, 0.0, 4.923], [3.939, 1.392, 6.893], [5.908, 2.785, 6.893], [5.908, 4.178, 4.923], [3.939, 5.57, 0.985], [3.939, 6.962, 2.954], [5.908, 8.355, 2.954], [5.908, 9.748, 0.985], [3.939, 5.57, 4.923], [3.939, 6.962, 6.893], [5.908, 8.355, 6.893], [5.908, 9.748, 4.923]]}, "structure_after_relaxing": {"cell_A": [[7.877, 0.0, 0.0], [0.0, 11.14, 0.0], [0.0, 0.0, 7.871]], "symbols": ["Ga", "As", "Ga", "As", "Ga", "As", "Ga", "As", "Ga", "As", "Ga", "As", "Ga", "As", "Ga", "P", "Ga", "As", "Ga", "As", "Ga", "As", "Ga", "P", "Ga", "P", "Ga", "P", "Ga", "P", "Ga", "P"], "positions_A": [[-0.054, -0.048, 0.984], [-0.017, 1.369, 2.967], [1.976, 2.773, 2.954], [1.988, 4.202, 0.984], [-0.002, -0.095, 4.92], [-0.017, 1.369, 6.872], [1.976, 2.772, 6.886], [1.986, 4.203, 4.92], [-0.001, 5.592, 0.984], [-0.014, 6.988, 2.967], [2.016, 8.343, 3.002], [1.982, 9.724, 0.984], [-0.05, 5.544, 4.92], [-0.014, 6.987, 6.872], [2.016, 8.343, 6.837], [1.984, 9.723, 4.92], [3.989, -0.028, 0.984], [3.954, 1.368, 2.968], [5.9, 2.822, 3.004], [5.891, 4.2, 0.984], [3.94, -0.078, 4.92], [3.954, 1.368, 6.872], [5.9, 2.822, 6.835], [5.891, 4.204, 4.92], [3.942, 5.67, 0.984], [3.955, 6.988, 2.967], [5.864, 8.389, 2.954], [5.892, 9.722, 0.984], [3.989, 5.623, 4.92], [3.955, 6.988, 6.873], [5.864, 8.389, 6.885], [5.894, 9.723, 4.92]]}}, "superlattice_before_relaxing": {"cell_A": [[7.877, 0.0, 0.0], [0.0, 11.14, 0.0], [0.0, 0.0, 31.641]], "symbols": ["Zn", "S", "Mg", "S", "Mg", "S", "Mg", "S", "Zn", "S", "Mg", "S", "Mg", "S", "Mg", "S", "Mg", "S", "Mg", "S", "Mg", "S", "Mg", "S", "Zn", "S", "Mg", "S", "Mg", "S", "Mg", "S", "Zn", "S", "Mg", "S", "Mg", "S", "Mg", "S", "Zn", "S", "Mg", "S", "Mg", "S", "Mg", "S", "Mg", "S", "Mg", "S", "Mg", "S", "Mg", "S", "Zn", "S", "Mg", "S", "Mg", "S", "Mg", "S", "Ga", "As", "Ga", "As", "Ga", "As", "Ga", "As", "Ga", "As", "Ga", "As", "Ga", "As", "Ga", "P", "Ga", "As", "Ga", "As", "Ga", "As", "Ga", "P", "Ga", "P", "Ga", "P", "Ga", "P", "Ga", "P", "Ga", "As", "Ga", "As", "Ga", "As", "Ga", "As", "Ga", "As", "Ga", "As", "Ga", "As", "Ga", "P", "Ga", "As", "Ga", "As", "Ga", "As", "Ga", "P", "Ga", "P", "Ga", "P", "Ga", "P", "Ga", "P"], "positions_A": [[0.0, 0.012, 0.994], [0.0, 1.359, 2.922], [1.959, 2.812, 2.95], [1.969, 4.28, 0.994], [0.0, 11.133, 4.968], [7.877, 1.359, 7.015], [1.959, 2.812, 6.986], [1.963, 4.16, 4.968], [0.0, 5.582, 0.994], [7.877, 6.905, 2.928], [1.961, 8.336, 2.949], [1.914, 9.792, 0.994], [0.0, 5.566, 4.968], [0.0, 6.905, 7.009], [1.961, 8.336, 6.988], [1.971, 9.704, 4.968], [3.939, 0.009, 0.994], [3.939, 1.408, 2.977], [5.918, 2.812, 2.95], [5.908, 4.28, 0.993], [3.939, 11.139, 4.968], [3.939, 1.408, 6.96], [5.918, 2.812, 6.986], [5.914, 4.16, 4.968], [3.939, 5.584, 0.994], [3.939, 6.92, 2.923], [5.917, 8.336, 2.949], [5.963, 9.792, 0.994], [3.939, 5.565, 4.968], [3.939, 6.92, 7.014], [5.917, 8.336, 6.988], [5.906, 9.704, 4.968], [0.0, 0.012, 8.943], [0.0, 1.359, 10.871], [1.959, 2.812, 10.9], [1.969, 4.28, 8.943], [0.0, 11.133, 12.918], [7.877, 1.359, 14.964], [1.959, 2.812, 14.935], [1.963, 4.16, 12.917], [0.0, 5.582, 8.943], [7.877, 6.905, 10.877], [1.961, 8.336, 10.898], [1.914, 9.792, 8.943], [0.0, 5.566, 12.918], [0.0, 6.905, 14.958], [1.961, 8.336, 14.937], [1.971, 9.704, 12.918], [3.939, 0.009, 8.943], [3.939, 1.408, 10.926], [5.918, 2.812, 10.9], [5.908, 4.28, 8.943], [3.939, 11.139, 12.918], [3.939, 1.408, 14.909], [5.918, 2.812, 14.935], [5.914, 4.16, 12.917], [3.939, 5.584, 8.943], [3.939, 6.92, 10.872], [5.917, 8.336, 10.898], [5.963, 9.792, 8.943], [3.939, 5.565, 12.918], [3.939, 6.92, 14.963], [5.917, 8.336, 14.937], [5.906, 9.704, 12.918], [7.823, 11.092, 16.882], [7.86, 1.369, 18.866], [1.976, 2.773, 18.852], [1.988, 4.202, 16.882], [7.875, 11.045, 20.818], [7.86, 1.369, 22.771], [1.976, 2.772, 22.784], [1.986, 4.203, 20.818], [7.876, 5.592, 16.882], [7.864, 6.988, 18.866], [2.016, 8.343, 18.901], [1.982, 9.724, 16.882], [7.827, 5.544, 20.818], [7.864, 6.987, 22.77], [2.016, 8.343, 22.736], [1.984, 9.723, 20.818], [3.989, 11.112, 16.882], [3.954, 1.368, 18.866], [5.9, 2.822, 18.902], [5.891, 4.2, 16.882], [3.94, 11.062, 20.818], [3.954, 1.368, 22.77], [5.9, 2.822, 22.734], [5.891, 4.204, 20.818], [3.942, 5.67, 16.882], [3.955, 6.988, 18.865], [5.864, 8.389, 18.852], [5.892, 9.722, 16.882], [3.989, 5.623, 20.818], [3.955, 6.988, 22.771], [5.864, 8.389, 22.784], [5.894, 9.723, 20.818], [7.823, 11.092, 24.754], [7.86, 1.369, 26.737], [1.976, 2.773, 26.724], [1.988, 4.202, 24.754], [7.875, 11.045, 28.69], [7.86, 1.369, 30.642], [1.976, 2.772, 30.656], [1.986, 4.203, 28.69], [7.876, 5.592, 24.754], [7.864, 6.988, 26.737], [2.016, 8.343, 26.772], [1.982, 9.724, 24.754], [7.827, 5.544, 28.69], [7.864, 6.987, 30.642], [2.016, 8.343, 30.607], [1.984, 9.723, 28.69], [3.989, 11.112, 24.754], [3.954, 1.368, 26.738], [5.9, 2.822, 26.774], [5.891, 4.2, 24.754], [3.94, 11.062, 28.69], [3.954, 1.368, 30.641], [5.9, 2.822, 30.605], [5.891, 4.204, 28.69], [3.942, 5.67, 24.754], [3.955, 6.988, 26.737], [5.864, 8.389, 26.724], [5.892, 9.722, 24.754], [3.989, 5.623, 28.69], [3.955, 6.988, 30.643], [5.864, 8.389, 30.655], [5.894, 9.723, 28.69]]}, "superlattice_after_relaxing": {"cell_A": [[7.877, 0.0, 0.0], [0.0, 11.14, 0.0], [0.0, 0.0, 31.641]], "symbols": ["Zn", "S", "Mg", "S", "Mg", "S", "Mg", "S", "Zn", "S", "Mg", "S", "Mg", "S", "Mg", "S", "Mg", "S", "Mg", "S", "Mg", "S", "Mg", "S", "Zn", "S", "Mg", "S", "Mg", "S", "Mg", "S", "Zn", "S", "Mg", "S", "Mg", "S", "Mg", "S", "Zn", "S", "Mg", "S", "Mg", "S", "Mg", "S", "Mg", "S", "Mg", "S", "Mg", "S", "Mg", "S", "Zn", "S", "Mg", "S", "Mg", "S", "Mg", "S", "Ga", "As", "Ga", "As", "Ga", "As", "Ga", "As", "Ga", "As", "Ga", "As", "Ga", "As", "Ga", "P", "Ga", "As", "Ga", "As", "Ga", "As", "Ga", "P", "Ga", "P", "Ga", "P", "Ga", "P", "Ga", "P", "Ga", "As", "Ga", "As", "Ga", "As", "Ga", "As", "Ga", "As", "Ga", "As", "Ga", "As", "Ga", "P", "Ga", "As", "Ga", "As", "Ga", "As", "Ga", "P", "Ga", "P", "Ga", "P", "Ga", "P", "Ga", "P"], "positions_A": [[-0.005, -0.04, 0.97], [-0.001, 1.237, 2.942], [1.962, 2.683, 2.905], [1.986, 4.202, 0.957], [-0.001, 11.0, 4.963], [7.876, 1.227, 6.994], [1.961, 2.672, 6.949], [1.967, 4.023, 4.932], [0.001, 5.529, 0.968], [7.877, 6.768, 2.96], [1.953, 8.194, 2.912], [1.909, 9.674, 0.95], [-0.001, 5.42, 4.976], [-0.001, 6.775, 6.996], [1.957, 8.207, 6.947], [1.969, 9.572, 4.926], [3.94, -0.105, 1.055], [3.938, 1.283, 3.02], [5.914, 2.684, 2.887], [5.893, 4.204, 0.933], [3.939, 11.0, 4.984], [3.939, 1.271, 6.96], [5.916, 2.675, 6.942], [5.91, 4.02, 4.92], [3.94, 5.605, 0.879], [3.938, 6.798, 2.912], [5.924, 8.192, 2.916], [5.966, 9.674, 0.957], [3.939, 5.434, 4.945], [3.939, 6.793, 6.985], [5.92, 8.209, 6.955], [5.908, 9.57, 4.93], [-0.001, -0.126, 8.913], [0.0, 1.229, 10.837], [1.961, 2.676, 10.849], [1.972, 4.139, 8.901], [-0.003, 10.984, 12.855], [7.867, 1.22, 14.906], [1.971, 2.656, 14.878], [1.968, 4.018, 12.87], [-0.001, 5.437, 8.917], [7.877, 6.757, 10.856], [1.956, 8.189, 10.83], [1.918, 9.659, 8.898], [-0.003, 5.42, 12.894], [-0.014, 6.842, 14.898], [1.97, 8.249, 14.865], [1.968, 9.572, 12.831], [3.939, -0.122, 8.935], [3.938, 1.272, 10.919], [5.916, 2.674, 10.846], [5.906, 4.138, 8.898], [3.942, 10.977, 12.883], [3.948, 1.227, 14.905], [5.906, 2.675, 14.885], [5.91, 4.016, 12.867], [3.939, 5.45, 8.911], [3.939, 6.778, 10.853], [5.921, 8.19, 10.849], [5.96, 9.657, 8.911], [3.942, 5.428, 12.902], [3.952, 6.841, 14.935], [5.907, 8.3, 14.934], [5.909, 9.567, 12.858], [7.833, 11.15, 16.965], [7.862, 1.52, 18.879], [1.971, 2.93, 18.876], [1.983, 4.276, 16.867], [7.876, 11.185, 20.834], [7.861, 1.51, 22.792], [1.974, 2.916, 22.819], [1.983, 4.343, 20.853], [7.876, 5.641, 16.95], [7.864, 7.136, 18.864], [2.014, 8.498, 18.938], [1.975, 9.807, 16.897], [7.825, 5.688, 20.825], [7.864, 7.127, 22.787], [2.016, 8.485, 22.776], [1.985, 9.863, 20.861], [3.977, 11.163, 16.949], [3.952, 1.522, 18.864], [5.903, 2.976, 18.944], [5.896, 4.271, 16.899], [3.94, 11.209, 20.824], [3.953, 1.512, 22.786], [5.901, 2.965, 22.775], [5.889, 4.345, 20.864], [3.941, 5.681, 17.025], [3.954, 7.136, 18.901], [5.864, 8.543, 18.897], [5.897, 9.828, 16.923], [3.986, 5.764, 20.851], [3.954, 7.128, 22.803], [5.865, 8.53, 22.821], [5.893, 9.865, 20.863], [7.823, 11.234, 24.779], [7.86, 1.501, 26.769], [1.978, 2.902, 26.762], [1.987, 4.34, 24.794], [7.878, 11.199, 28.743], [7.868, 1.476, 30.725], [1.977, 2.869, 30.641], [1.981, 4.347, 28.719], [7.877, 5.734, 24.777], [7.864, 7.137, 26.758], [2.018, 8.491, 26.815], [1.982, 9.867, 24.793], [7.829, 5.691, 28.706], [7.871, 7.029, 30.716], [1.996, 8.397, 30.592], [1.985, 9.867, 28.746], [3.99, 11.254, 24.771], [3.956, 1.496, 26.764], [5.899, 2.955, 26.814], [5.892, 4.34, 24.797], [3.941, 11.229, 28.749], [3.953, 1.497, 30.721], [5.904, 2.909, 30.591], [5.893, 4.349, 28.724], [3.942, 5.808, 24.781], [3.955, 7.132, 26.756], [5.863, 8.539, 26.756], [5.893, 9.865, 24.785], [3.983, 5.766, 28.702], [3.947, 7.069, 30.678], [5.884, 8.41, 30.594], [5.895, 9.868, 28.728]]}, "run_times": ["r²SCAN+rVV10 relaxation of a strained layer in VASP, 2 runs (32 atoms): 964 to 2,520 s each on 16 vCPUs (AMD EPYC, Intel Xeon).", "r²SCAN and HSE06 levels of a strained layer in VASP, 2 runs (32 atoms): 1,113 to 1,510 s each on 16 vCPUs (AMD EPYC).", "r²SCAN levels of a strained layer, without and with spin–orbit coupling, in VASP, 2 runs (32 atoms): 427 to 735 s each on 16 vCPUs (AMD EPYC).", "r²SCAN relaxation of the superlattice in VASP (128 atoms): 3,548 s on 60 vCPUs (Intel Xeon)."]}